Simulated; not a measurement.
{"formula": "La3BiO6", "space_group": "R-3", "property": "surface energy and band edges", "of": {"face": "(2 1 -3 4)", "termination": "LaO2, with La at 0.16 Å beneath it as cut"}, "method": {"name": "r²SCAN on a slab, with HSE06 for the band edges that are marked so", "program": "dft", "known_error": "In our tests on ten faces, ionisation energies were on average 0.4 eV off in HSE06 and 0.8 in r²SCAN, and up to 1.1 and 1.7 too low (MgO), and seven faces' affinities 0.3 and 0.4 eV off on average, and up to 0.9 and 1.2; the surface energy is untested."}, "notes": ["The band edges are the crystal's own, and leave out the face's states in the gap.", "The cut breaks 9.8 La–O (2.38 to 2.51 Å) and 2.5 Bi–O (2.37 to 2.40 Å) bonds per nm², for the two new faces together.", "The slab is bare and stoichiometric. A learned potential (PET-OMat) chose its cut and starting positions, from which r²SCAN relaxed it, with its middle held. A reconstruction may have been missed.", "The remaining notes are on the crystal's structure and ground state.", "With spin–orbit coupling a gap in r²SCAN is usually too narrow, so it needn't be nearer the real one than the gap without."], "caution": "Some of these results are doubtful; see the notes after them.", "values": {"surface_energy_J_per_m2": 0.75, "ionisation_energy_eV": 3.71, "electron_affinity_eV": 0.59, "ionisation_energy_hse06_eV": 4.1, "electron_affinity_hse06_eV": 0.23, "gap_at_face_eV": 2.47, "empty_surface_states_below_conduction_bottom_eV": 0.65, "tensile_surface_stress_averaged_over_directions_N_per_m": -0.1, "outer_atoms_move_out_from_slab_middle_A": {"O": {"least": -0.42, "greatest": -0.3}, "La": -0.16}}, "structure": {"cell": {"a": 10.253, "c": 11.95}, "sites": [["La", "18f", 0.0389, 0.2656, 0.2087], ["Bi", "3a", 0, 0, 0], ["Bi", "3b", 0, 0, 0.5], ["O", "18f", 0.028, 0.1879, 0.8713], ["O", "18f", 0.0287, 0.2192, 0.4045]], "relaxed_in": "r²SCAN", "starting_structure": "a calculated one from the Alexandria database", "slab": {"atoms": 160, "thickness_A": 17.9, "surface_cell": {"a": 7.14, "b": 22.78, "gamma": 88.8}}}, "ground_state": {"method": "r²SCAN", "program": "dft", "energy_above_hull_meV_per_atom": 56, "magnetic_order": "none"}, "notes_on_the_results": {"notes": ["The lowest of the face's empty states lies only 1.25 eV under the vacuum level, and so may reach well outside the face.", "The surface stress isn't converged with thickness: a thinner slab gives 0.2 N/m.", "The values leave out spin–orbit coupling, which takes the crystal's gap from 3.12 to 2.80 eV, and can move both band edges.", "The remaining notes are on the crystal's structure and ground state.", "Without spin–orbit coupling, a wide gap in r²SCAN of an oxide of Bi is typically within about 10% of the measured edge of absorption."]}, "run_times": {"this_property": ["The learned potential PET-OMat, first guess at the structure, which DFT may not use (20 atoms): 9 s on 4 vCPUs (AMD EPYC).", "The learned potential PET-OMat, screening and relaxations of candidate slabs, 4 runs (at most 128 atoms): from 2.3 min (1 face) to 7.1 min (14 faces) on 16 vCPUs (AMD EPYC), summing to 14 min.", "r²SCAN relaxation in a fixed cell, 4 runs (cell with vacuum): from 2.0 min (80 atoms, 6 k-points, 9 steps) to 4.5 min (160 atoms, 3 k-points, 11 steps) on 16 vCPUs (AMD EPYC), summing to 12 min.", "r²SCAN single point, 12 runs: from 12 s (40 atoms, 24 k-points) to 11 min (120 atoms, 32 k-points, cell with vacuum) on 16 vCPUs, summing to 32 min.", "r²SCAN single point, 3 runs (20 atoms): from 11 s (33 k-points) to 35 s (52 k-points) on 4 vCPUs, summing to 67 s.", "r²SCAN single point with band energies (160 atoms, 3 k-points, bands at 11 k-points, cell with vacuum): 4.9 min on 16 vCPUs (AMD EPYC).", "r²SCAN single point with band energies (20 atoms, 3×3×3 k-mesh, bands at 1 k-point): 11 s on 4 vCPUs (AMD EPYC).", "HSE06 single point with band energies (20 atoms, 3×3×3 k-mesh, bands at 2 k-points): 28 s on 16 vCPUs (AMD EPYC).", "HSE06 single point (100 atoms, 2 k-points, cell with vacuum): 43 min on 32 vCPUs (AMD EPYC).", "Together these used 40 vCPU-hours.", "These runs were for 5 cuts of its faces together."]}}